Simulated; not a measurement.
{"formula": "TlErCr2O8", "space_group": "P-3m1", "property": "band gap", "method": {"name": "HSE06, without phonons or spin–orbit coupling, but for the values that name the coupling", "program": "our DFT code", "known_error": "We have no test on chromates, and in our tests on 35 oxides of other early transition metals with wide gaps, HSE06 lay 1.0 eV above the measured edge of absorption on average."}, "notes": ["The chromate ion also absorbs light below this gap, by an excitation within the ion, so the gap is no edge of absorption.", "Real 4f levels can lie within the gap, and absorb light below it.", "The remaining notes are on the crystal's structure and ground state.", "Er is calculated as trivalent, with its 4f electrons held in the core, so their moment and levels are left out. Its PAW file is pslibrary's, regenerated with an added f projector that was set by agreement with VASP.", "The ground state's values with spin–orbit coupling are our DFT code's without it, plus the changes that VASP finds in r²SCAN, since our DFT code can't add it with our PAW files that hold 4f electrons in the core."], "structure": {"cell": {"a": 5.701, "c": 7.558}, "sites": [["Tl", "1a", 0, 0, 0], ["Er", "1b", 0, 0, 0.5], ["Cr", "2d", "1/3", "2/3", 0.2467], ["O", "2d", "1/3", "2/3", 0.0358], ["O", "6i", 0.175, 0.825, 0.3182]], "relaxed_in": "r²SCAN", "starting_structure": "a calculated one from the Alexandria database"}, "values": {"band_gap_eV": 3.85, "gap_type": "indirect", "valence_top_at": "H", "conduction_bottom_at": "A", "least_direct_gap_eV": 3.97, "least_direct_gap_at": "A", "band_gap_with_spin_orbit_eV": 3.84, "least_direct_gap_with_spin_orbit_eV": 3.96}, "ground_state": {"method": "r²SCAN", "program": "our DFT code", "energy_above_hull_meV_per_atom": 0, "band_gap_eV": 2.9, "band_gap_with_spin_orbit_eV": 2.89, "magnetic_order_without_4f_moments": "none"}, "notes_on_the_results": {"notes": ["The gap with spin–orbit coupling is HSE06's, less the 0.01 eV that the coupling takes from the gap in VASP's r²SCAN on this structure. That is only an estimate. The least direct gap with it is estimated in the same way. The coupling can't be added in our DFT code, since our PAW files with 4f electrons in the core are only scalar-relativistic."]}, "run_times": {"this_property": ["Our DFT code, HSE06 single point with band energies (12 atoms, 48 k-points, bands at 4 k-points): 31 s on 16 vCPUs (AMD EPYC)."]}}